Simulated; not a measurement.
{"material": "amorphous Si₆₂Al₂₀La₁₈ oxide", "family": "silicate glasses and oxynitrides", "design": {"base": "Si", "second": "Al", "second_percent": 20, "third": "La", "third_percent": 18, "fourth": null, "fourth_percent": 0, "nitrogen": 0}, "nominal_atomic_percent": {"Al": 7.12, "La": 6.41, "O": 64.41, "Si": 22.06}, "method": "One cell of this glass, which learned potentials quenched from the melt and DFT then relaxed. One cell's values scatter about the glass's. Springs kept the hot anions from pairing. So fast a quench leaves more disorder than a real glass has, and the composition may really crystallise or unmix. VASP then calculated the cells in r²SCAN+rVV10 at one k-point, without spin. A cell counts as relaxed if no force is over 0.15 eV/Å. A learned potential proposes how the ions follow a strain or a field, and directions in which it slides are pinned. That can leave one cell's modulus a fifth too high. The moduli are Voigt's averages, an upper bound. Neighbours are counted within 1.32 times the cation's usual distance to its three nearest anions, and their means are over the cations. The mean bond length averages each kind of bond's median. The formation energy is from the elements' crystals and molecules, whose runs had their own cutoff and k-meshes, with no correction. The electrons' responses are plain r²SCAN's. The spectrum is of independent electrons on a finer mesh, with the empty bands raised by HSE06's shift. Tauc's line is fitted where α is 30,000 to 200,000 per cm, and no gap is given where it ends well below the cells' lowest transitions. The index is at 633 nm, from ε∞ in a finite field, with that spectrum's dispersion.", "check_against_measurements": {"summary": "Against measurements on dense films and bulk glasses of oxides and oxynitrides, this method's mean error, and its root-mean-square error in a change, were: density 1% low and 5% (45 cases); Young's modulus 18% low and 21% (29 cases); index 1% high and 3% (34 cases); dielectric constant κ 3% low and 37% (76 cases); Tauc gap 13% low and 23% (31 cases, and 1 with no value). Over amorphous materials of all sorts, they were 1% high and 2% for 50 bond lengths, and 1% high and 13% for 53 coordination numbers. No formation energy or thermal conductivity was compared.", "properties": {"density": {"bar": "met", "least_change_taken_as_resolved": "12%"}, "Young's modulus": {"bar": "missed, with an error in a change of 21% (23% among films), against a bar of 11% and 64% for predicting no change", "least_change_taken_as_resolved": "26%"}, "refractive index": {"bar": "missed, with an error in a change of 4.1% among films, against a bar of 3.5% and 19% for predicting no change", "least_change_taken_as_resolved": "7%"}, "dielectric constant κ": {"bar": "missed, with an error in a change of 37% (45% among films), against a bar of 15% and 90% for predicting no change", "least_change_taken_as_resolved": "45%"}, "Tauc gap": {"bar": "missed, with an error in a change of 23%, against a bar of 9% and 39% for predicting no change", "least_change_taken_as_resolved": "26%"}, "mean bond length": {"bar": "missed, with an error in a change of 2.7% among films, against a bar of 2% and 22% for predicting no change", "least_change_taken_as_resolved": "4%"}, "mean coordination number": {"bar": "missed, with an error in a change of 13% (15% among films), against a bar of 10% and 69% for predicting no change", "least_change_taken_as_resolved": "17%"}}}, "atoms_in_the_cell": {"Al": 8, "La": 6, "O": 67, "Si": 23}, "density_g_per_cm3": 3.225, "youngs_modulus_gpa": 71.133, "mean_coordination": 4.676, "mean_bond_length_angstrom": 1.932, "formation_energy_ev_per_atom": -3.142, "bulk_modulus_gpa": 51.936, "shear_modulus_gpa": 27.967, "failures": [], "structure_from_the_learned_potential": {"cubic_cell_side_angstrom": 11.316, "positions_angstrom": {"Al": [[0.151, 0.136, 2.263], [10.073, 9.933, 11.301], [2.991, 11.236, 1.407], [10.982, 1.952, 8.196], [1.122, 10.701, 9.439], [9.236, 4.713, 1.415], [9.072, 0.392, 6.656], [0.606, 2.852, 3.871]], "La": [[5.395, 10.31, 10.224], [6.752, 6.224, 3.855], [2.84, 9.086, 7.441], [3.427, 5.106, 6.167], [3.189, 2.036, 9.007], [7.43, 9.539, 5.055]], "O": [[6.78, 2.716, 7.227], [7.847, 3.951, 0.68], [3.805, 11.296, 2.935], [4.241, 7.666, 6.053], [2.06, 0.512, 5.694], [10.852, 1.133, 6.488], [4.321, 3.998, 8.33], [10.466, 4.617, 0.138], [0.509, 9.72, 8.047], [5.37, 6.288, 7.905], [2.804, 2.729, 6.81], [4.357, 6.233, 3.986], [0.399, 10.191, 10.899], [6.895, 7.547, 6.159], [1.151, 10.118, 2.691], [9.055, 10.485, 9.971], [7.02, 0.883, 9.3], [8.681, 6.312, 1.877], [2.816, 8.586, 4.086], [2.28, 2.819, 4.323], [6.418, 0.207, 3.807], [2.571, 6.84, 8.093], [4.896, 0.849, 8.047], [1.206, 5.417, 9.909], [9.206, 4.197, 3.146], [5.722, 8.118, 10.556], [1.23, 3.046, 10.934], [0.294, 7.847, 3.902], [10.097, 6.023, 4.871], [8.409, 4.349, 5.726], [5.829, 4.602, 5.489], [2.89, 10.562, 9.178], [0.956, 1.061, 8.907], [0.228, 10.108, 5.467], [6.845, 8.049, 1.582], [4.026, 1.006, 0.321], [0.167, 1.024, 3.877], [3.892, 5.74, 10.118], [5.567, 8.531, 3.985], [9.347, 1.226, 8.345], [5.276, 9.018, 7.915], [2.372, 7.747, 10.531], [3.297, 9.778, 0.548], [7.277, 0.209, 6.824], [8.298, 1.552, 2.44], [9.442, 8.602, 0.843], [5.236, 2.113, 2.507], [4.436, 1.458, 5.013], [10.887, 3.519, 5.045], [1.749, 7.839, 1.74], [1.486, 0.992, 1.36], [5.354, 3.259, 0.11], [1.46, 6.002, 5.45], [9.927, 11.208, 1.396], [4.221, 7.508, 1.282], [5.977, 5.757, 0.922], [8.824, 0.461, 4.827], [7.114, 2.522, 4.595], [8.461, 8.343, 3.461], [9.388, 9.95, 6.829], [0.482, 3.213, 2.195], [10.985, 3.52, 8.926], [7.174, 11.15, 0.654], [8.929, 1.561, 11.046], [6.433, 4.9, 9.835], [3.07, 3.127, 1.439], [11.075, 7.791, 6.482]], "Si": [[4.936, 0.904, 3.562], [5.71, 7.36, 0.646], [0.136, 6.843, 5.18], [2.897, 8.207, 0.672], [0.178, 4.208, 10.309], [4.477, 2.383, 1.112], [8.591, 0.681, 9.721], [8.432, 0.705, 1.067], [1.549, 2.671, 1.15], [7.74, 1.236, 3.911], [9.663, 4.477, 4.66], [5.04, 5.214, 9.077], [8.472, 7.901, 1.883], [10.876, 9.349, 6.784], [2.935, 1.888, 5.463], [1.472, 8.596, 3.133], [5.608, 7.665, 7.102], [6.426, 1.209, 7.766], [6.981, 3.554, 5.84], [0.48, 0.369, 5.371], [2.464, 6.391, 9.637], [4.207, 7.789, 4.353], [6.49, 4.454, 0.083]]}}, "structure_relaxed_by_dft": {"cubic_cell_side_angstrom": 11.252, "positions_angstrom": {"Al": [[0.145, 0.149, 2.241], [10.044, 9.854, 11.244], [2.904, 11.148, 1.474], [10.954, 1.93, 8.146], [1.153, 10.588, 9.419], [9.184, 4.652, 1.402], [9.035, 0.386, 6.632], [0.582, 2.853, 3.876]], "La": [[5.367, 10.258, 10.209], [6.739, 6.126, 3.807], [2.891, 9.15, 7.286], [3.37, 5.079, 6.109], [3.153, 2.026, 9.021], [7.397, 9.475, 5.041]], "O": [[6.746, 2.734, 7.248], [7.803, 3.874, 0.669], [3.774, 0.013, 2.97], [4.225, 7.58, 5.982], [2.088, 0.45, 5.655], [10.832, 1.111, 6.467], [4.266, 3.964, 8.28], [10.39, 4.616, 0.102], [0.539, 9.616, 8.028], [5.355, 6.237, 7.841], [2.706, 2.688, 6.817], [4.355, 6.198, 3.888], [0.446, 10.12, 10.904], [6.874, 7.44, 6.067], [1.239, 10.112, 2.628], [9.049, 10.424, 9.91], [6.993, 0.875, 9.269], [8.626, 6.245, 1.863], [2.793, 8.537, 4.071], [2.256, 2.789, 4.323], [6.397, 0.214, 3.804], [2.566, 6.874, 7.981], [4.859, 0.841, 8.021], [1.185, 5.444, 9.797], [9.085, 4.138, 3.137], [5.705, 8.054, 10.485], [1.241, 3.088, 10.874], [0.246, 7.877, 3.86], [10.011, 5.996, 4.761], [8.305, 4.405, 5.709], [5.726, 4.545, 5.46], [2.911, 10.488, 9.128], [0.943, 1.017, 8.914], [0.245, 10.017, 5.453], [6.797, 7.969, 1.588], [3.957, 0.991, 0.369], [0.175, 1.012, 3.858], [3.859, 5.747, 10.032], [5.529, 8.55, 3.954], [9.306, 1.238, 8.295], [5.297, 8.984, 7.784], [2.337, 7.752, 10.44], [3.296, 9.725, 0.582], [7.241, 0.234, 6.777], [8.26, 1.552, 2.438], [9.392, 8.524, 0.82], [5.22, 2.145, 2.524], [4.441, 1.484, 5.041], [10.766, 3.473, 5.055], [1.716, 7.781, 1.719], [1.449, 1.043, 1.361], [5.307, 3.203, 0.082], [1.423, 5.958, 5.313], [9.859, 11.113, 1.413], [4.176, 7.43, 1.252], [5.941, 5.684, 0.915], [8.821, 0.443, 4.808], [7.111, 2.503, 4.629], [8.433, 8.292, 3.44], [9.343, 9.888, 6.832], [0.457, 3.267, 2.209], [10.956, 3.511, 8.833], [7.123, 11.081, 0.652], [8.91, 1.551, 11.002], [6.4, 4.849, 9.759], [3.051, 3.158, 1.466], [10.974, 7.706, 6.439]], "Si": [[4.922, 0.928, 3.576], [5.671, 7.287, 0.636], [0.101, 6.819, 5.102], [2.868, 8.162, 0.653], [0.182, 4.226, 10.212], [4.433, 2.37, 1.13], [8.569, 0.679, 9.672], [8.384, 0.696, 1.074], [1.528, 2.716, 1.164], [7.726, 1.23, 3.916], [9.564, 4.45, 4.64], [5.004, 5.178, 9.011], [8.427, 7.838, 1.871], [10.822, 9.261, 6.777], [2.918, 1.866, 5.469], [1.465, 8.565, 3.1], [5.592, 7.591, 7.019], [6.388, 1.21, 7.742], [6.911, 3.551, 5.851], [0.496, 0.34, 5.341], [2.443, 6.417, 9.522], [4.2, 7.744, 4.288], [6.452, 4.388, 0.064]]}}, "run_times": ["melt and quench on the learned potential PET-MAD-S 1.6 (with VASP's single points, to correct its pressure), 6 runs (101 to 104 atoms): 6,516 to 7,006 s each on 4 vCPUs (AMD EPYC).", "r²SCAN+rVV10 relaxation in VASP, 6 runs (101 to 104 atoms): 423 to 1,657 s each on 16 vCPUs (AMD EPYC).", "r²SCAN response to a field in VASP, 4 runs (101 to 104 atoms): 1,381 to 2,309 s each on 16 vCPUs (AMD EPYC, Intel Xeon).", "r²SCAN+rVV10 force constants in VASP, 4 runs (101 to 104 atoms): 502 to 904 s each on 16 vCPUs (AMD EPYC, Intel Xeon).", "r²SCAN+rVV10 elastic constants in VASP, 5 runs (101 to 104 atoms): 1,142 to 3,051 s each on 16 vCPUs (AMD EPYC, Intel Xeon).", "HSE06 levels in VASP, 4 runs (101 to 104 atoms): 128 to 234 s each on 16 vCPUs (Intel Xeon).", "r²SCAN optical spectrum in VASP, 4 runs (101 to 104 atoms): 752 to 837 s each on 16 vCPUs (AMD EPYC, Intel Xeon).", "r²SCAN+rVV10 elastic constants in VASP, with no result: 2,755 s on 16 vCPUs (AMD EPYC)."]}